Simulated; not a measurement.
{"series": "H on the dangling bonds in a stack of SiO₂ on stretched Si(001)", "what_changes": "the site", "about": "These values are gathered from the members' own records, and the series may have further members that aren't given here. A pair of members is compared in the methods that have both. The methods disagree on it if two put it in opposite orders, each by more than any stated margin, and it's otherwise too close to tell if one is within that margin. Signs are counted likewise. A percentage is null where the mean size is within the margin. Agreement between methods doesn't show that they're right.", "quantities": [{"quantity": "the binding energy against the free atoms or radicals, in eV, with the Fermi level at mid-gap in Si", "methods_and_checks": ["Plane-wave PAW DFT, with waves that fade out about a cutoff of 510 eV and end at 561, the one k-point (¼, ¼, ¼) and 0.01 eV of Gaussian smearing. The meta-GGA r²SCAN and the screened hybrid HSE06 each relaxed all the atoms, at a fixed lattice. The learned potential PET-MAD proposed the forms. Each defect is in its lowest held charge, and a group such as OH is whole unless a note says otherwise. A layer's band edges are calculated apart, in the same functional on a k-mesh, and lined up by the potential at its inner atoms. They are the bulk material's, and lack a thin layer's confinement, though a monolayer's are those of the lone sheet. A crystal's have r²SCAN's shift from spin–orbit coupling, which nothing else has, and a glass's lie in the tails of its bands. Against 10 measured activation energies of H₂'s reaction with dangling bonds and of the H's loss, with zero-point terms, HSE06 was 0.35 eV off on average (16% of their size). That missed our marks, but beat predicting no change between like cases. The others' mean misses were: HISS 0.36 eV (17%), r²SCAN 0.39 eV (18%). At the Si and Ge of a channel, its barriers counted from H₂ in the gas were on average 0.33 eV too low (21%), and its energies to free an H atom 0.48 eV too high (18%). Some of the measured barriers count from H₂ dissolved in the oxide, which could move that first error by 0.1 eV (6%) either way. Those are all in Si, SiGe, SiC or SiO₂, and no other material's, passivant's or step's energy was checked. r²SCAN's anharmonic X–H stretches were on average 2.6% from 12 measured ones, some of them on free surfaces. That failed our check, as it did no better between like cases than predicting no change. Against 10 measured levels of dangling bonds at Si and SiC under SiO₂, HSE06 was 0.58 eV off on average (28% of the gap). That failed our check, as it did no better between like cases than predicting no change. On Si its +1/0 levels were on average 0.31 eV too low (28%), and its 0/−1 levels 0.13 eV too high (12%). On SiC those of a C adatom over a second-layer C, which may not be the measured centre, were 2.01 eV too high (62%). Against 46 measured levels of main-group defects in bulk crystals, placed in the middle of such stacks' channels, HSE06 gave a value for 43, and was 0.13 eV off on average (7% of the gap). That missed our marks, but beat predicting no change between like cases. Against 24 measured levels of transition metals placed likewise, HSE06 was 0.18 eV off on average (13% of the gap). That passed our check. Against 9 measured levels in insulators, which are less surely assigned, HSE06 gave a value for 7, and was 0.54 eV off on average (8% of the insulator's calculated gap), mostly too low. That missed our marks, but beat predicting no change between like cases. Against 36 measured valence offsets at insulators, HSE06 was 0.73 eV off on average (36% of their size), mostly too low. That missed our marks, but beat predicting no change between like cases. HSE06's isotropic hyperfine couplings were a median of 22% from 9 measured ones. That missed our marks, but beat predicting no change between like cases. On SiO₂ on stretched Si(001): The disorder of so small a cell leaves a built-in field of about 0.5 V/nm in the film, in HSE06, which shifts its levels with depth."], "members": [{"member": "a dangling bond on O, backed by one Si, at H115, 5.4 Å into the amorphous SiO₂ from interface 1, stretched Si(001) under SiO₂", "note": "At mid-gap HSE06 has the charge −1 when bare, and 0 with the passivant. Bare: In charge −1 the atoms ended in different forms in HSE06 and r²SCAN, so part of their difference is one of structure.", "HSE06": 4.77, "HISS": 4.93, "r²SCAN": 4.61}, {"member": "a dangling bond on Si, backed by three O, at H113, 3.6 Å into the amorphous SiO₂ from interface 2, stretched Si(001) under SiO₂", "note": "Bare: In r²SCAN the search found a lower electronic state for charge −1, whose energy is given without a relaxation of its own.", "HSE06": 4.22, "HISS": 4.29, "r²SCAN": 4.22}, {"member": "a dangling bond on Si, backed by two Si and one O, at H111, 0.8 Å into the Si from interface 2, stretched Si(001) under SiO₂", "note": "At mid-gap HSE06 has the charge +1 when bare, and 0 with the passivant.", "HSE06": 3.35, "HISS": 3.43, "r²SCAN": 3.4}], "agreement": {"margin": 0.05, "all methods": {"on_each_member's_sign": {"agree": 3, "disagree": 0}, "on_each_pair's_order": {"agree": 3, "disagree": 0}}, "HISS against HSE06": {"on_each_member's_sign": {"agree": 3, "disagree": 0}, "on_each_pair's_order": {"agree": 3, "disagree": 0}, "mean_difference": 0.103, "mean_absolute_difference_as_percent_of_the_mean_size": 2.5, "mean_absolute_difference_in_changes_between_members_as_percent_of_their_mean_size": 6.3}, "r²SCAN against HSE06": {"on_each_member's_sign": {"agree": 3, "disagree": 0}, "on_each_pair's_order": {"agree": 3, "disagree": 0}, "mean_difference": -0.0367, "mean_absolute_difference_as_percent_of_the_mean_size": 1.7, "mean_absolute_difference_in_changes_between_members_as_percent_of_their_mean_size": 14.8}}}, {"quantity": "the energy that passivation takes up, in eV, with atoms exchanged with their elements and the Fermi level at mid-gap in Si", "methods_and_checks": ["Plane-wave PAW DFT, with waves that fade out about a cutoff of 510 eV and end at 561, the one k-point (¼, ¼, ¼) and 0.01 eV of Gaussian smearing. The meta-GGA r²SCAN and the screened hybrid HSE06 each relaxed all the atoms, at a fixed lattice. The learned potential PET-MAD proposed the forms. Each defect is in its lowest held charge, and a group such as OH is whole unless a note says otherwise. A layer's band edges are calculated apart, in the same functional on a k-mesh, and lined up by the potential at its inner atoms. They are the bulk material's, and lack a thin layer's confinement, though a monolayer's are those of the lone sheet. A crystal's have r²SCAN's shift from spin–orbit coupling, which nothing else has, and a glass's lie in the tails of its bands. Against 10 measured activation energies of H₂'s reaction with dangling bonds and of the H's loss, with zero-point terms, HSE06 was 0.35 eV off on average (16% of their size). That missed our marks, but beat predicting no change between like cases. The others' mean misses were: HISS 0.36 eV (17%), r²SCAN 0.39 eV (18%). At the Si and Ge of a channel, its barriers counted from H₂ in the gas were on average 0.33 eV too low (21%), and its energies to free an H atom 0.48 eV too high (18%). Some of the measured barriers count from H₂ dissolved in the oxide, which could move that first error by 0.1 eV (6%) either way. Those are all in Si, SiGe, SiC or SiO₂, and no other material's, passivant's or step's energy was checked. r²SCAN's anharmonic X–H stretches were on average 2.6% from 12 measured ones, some of them on free surfaces. That failed our check, as it did no better between like cases than predicting no change. Against 10 measured levels of dangling bonds at Si and SiC under SiO₂, HSE06 was 0.58 eV off on average (28% of the gap). That failed our check, as it did no better between like cases than predicting no change. On Si its +1/0 levels were on average 0.31 eV too low (28%), and its 0/−1 levels 0.13 eV too high (12%). On SiC those of a C adatom over a second-layer C, which may not be the measured centre, were 2.01 eV too high (62%). Against 46 measured levels of main-group defects in bulk crystals, placed in the middle of such stacks' channels, HSE06 gave a value for 43, and was 0.13 eV off on average (7% of the gap). That missed our marks, but beat predicting no change between like cases. Against 24 measured levels of transition metals placed likewise, HSE06 was 0.18 eV off on average (13% of the gap). That passed our check. Against 9 measured levels in insulators, which are less surely assigned, HSE06 gave a value for 7, and was 0.54 eV off on average (8% of the insulator's calculated gap), mostly too low. That missed our marks, but beat predicting no change between like cases. Against 36 measured valence offsets at insulators, HSE06 was 0.73 eV off on average (36% of their size), mostly too low. That missed our marks, but beat predicting no change between like cases. HSE06's isotropic hyperfine couplings were a median of 22% from 9 measured ones. That missed our marks, but beat predicting no change between like cases. On SiO₂ on stretched Si(001): The disorder of so small a cell leaves a built-in field of about 0.5 V/nm in the film, in HSE06, which shifts its levels with depth."], "members": [{"member": "a dangling bond on O, backed by one Si, at H115, 5.4 Å into the amorphous SiO₂ from interface 1, stretched Si(001) under SiO₂", "note": "At mid-gap HSE06 has the charge −1 when bare, and 0 with the passivant. Bare: In charge −1 the atoms ended in different forms in HSE06 and r²SCAN, so part of their difference is one of structure.", "HSE06": -2.5, "HISS": -2.66, "r²SCAN": -2.27}, {"member": "a dangling bond on Si, backed by three O, at H113, 3.6 Å into the amorphous SiO₂ from interface 2, stretched Si(001) under SiO₂", "note": "Bare: In r²SCAN the search found a lower electronic state for charge −1, whose energy is given without a relaxation of its own.", "HSE06": -1.96, "HISS": -2.03, "r²SCAN": -1.89}, {"member": "a dangling bond on Si, backed by two Si and one O, at H111, 0.8 Å into the Si from interface 2, stretched Si(001) under SiO₂", "note": "At mid-gap HSE06 has the charge +1 when bare, and 0 with the passivant.", "HSE06": -1.09, "HISS": -1.17, "r²SCAN": -1.06}], "agreement": {"margin": 0.05, "all methods": {"on_each_member's_sign": {"agree": 3, "disagree": 0}, "on_each_pair's_order": {"agree": 3, "disagree": 0}}, "HISS against HSE06": {"on_each_member's_sign": {"agree": 3, "disagree": 0}, "on_each_pair's_order": {"agree": 3, "disagree": 0}, "mean_difference": -0.103, "mean_absolute_difference_as_percent_of_the_mean_size": 5.6, "mean_absolute_difference_in_changes_between_members_as_percent_of_their_mean_size": 6.4}, "r²SCAN against HSE06": {"on_each_member's_sign": {"agree": 3, "disagree": 0}, "on_each_pair's_order": {"agree": 3, "disagree": 0}, "mean_difference": 0.11, "mean_absolute_difference_as_percent_of_the_mean_size": 5.9, "mean_absolute_difference_in_changes_between_members_as_percent_of_their_mean_size": 14.2}}}]}